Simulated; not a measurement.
{"property": "migration barrier of a dopant or an impurity", "host": "AlAs", "host_structure": "zinc-blende", "guest": "W", "defect": "interstitial W", "charge": 0, "unpaired_electrons": 0, "choice_of_charge": "A rough first look in r²SCAN tried the charges +4, +3, +2, +1 and 0, and set aside +4, for which it had no lowest form that held its carriers. This one was taken as the lowest of the rest over part of the gap. It needn't be the stable one at a given Fermi level.", "definition": "The highest point of the lowest path that was found on which the guest can travel without end in at least one direction, counted from the defect's lowest form (a form is a relaxed local minimum), at a fixed charge and spin. As for diffusion in equilibrium, the path needn't pass through that form, though a guest that starts there has to get out of it first. The guest may take a host atom's site while that atom stays beside it (within 3.3 Å for the lowest form, unless the path has a lower one, and about 4.7 Å on the way, or 0.3 Å more in the larger cell). It leaves out the energy to form the defect, and any trapping at others.", "method": "Plane-wave PAW DFT in our DFT code, on the host's r²SCAN lattice, with the supercell fixed and all atoms free. Forms were relaxed from many starts and joined by climbing-image elastic bands, in r²SCAN at 420 eV, in 64 sites with 2×2×2 k-points. The search then went on from its low forms and hops in 216 sites with one mean-value k-point. In all it took 214 relaxations and 136 bands in r²SCAN. r²SCAN's barrier is from single points on the deciding structures, at 520 eV with 2×2×2 k-points. HSE06's adds to each of those the change from r²SCAN to HSE06 in the 64-site cell, where both relaxed the forms and the bands. HSE06 had no search of its own. The barrier has no spin polarisation. Single points at 420 eV, with the searches' k-points, then tested the lowest form and the highest saddle against r²SCAN's triplet and, if that lay under 2.5 eV above, against a start with opposite spins. Warnings about magnetism can come from those. There is no zero-point, thermal, spin–orbit or added dispersion term.", "known_errors": "Against measured barriers of interstitials, r²SCAN missed 13 in covalent semiconductors, mostly silicon, by 0.11 eV on average (at worst 0.75 too low); 5 of H, Li and He in TiO₂, SnO₂ and In₂O₃ by 0.42 eV on average (at worst 1.15 too low); and 10 loosely measured ones, most in nitrides, by 0.43 eV on average (at worst 1.15 too low). HSE06 did about as well. None was of a halogen or in HfO₂, ZrO₂ or Al₂O₃, and a measured barrier can include trapping or be along a harder direction. The search can miss a lower form or path. A second one, with other random starts and twice the effort, moved 3 of 97 barriers by over 0.1 eV. VASP, on the same structures, came within 0.02 eV of 18 r²SCAN barriers of closed-shell defects in hosts with a gap, on average, and 0.11 at worst.", "doubts": ["Some of these results are doubtful; see the notes after them."], "migration_barrier_eV": {"r2SCAN": 2.93, "HSE06": 2.98}, "r2SCAN_barrier_is_for_travel": "in all three dimensions", "directions": {"about": "These are r²SCAN's as relaxed, and those by extent count from form A. Directions and planes are in the conventional cell, and stand for their equivalents, which together may span more dimensions than one path does. All but the lowest had a lighter search, and so are upper bounds.", "r2SCAN_barriers_by_extent_of_travel_eV": {"in all three dimensions": 2.93}}, "path": {"about": "Structures and energies here are r²SCAN's as relaxed, before the final single points, and energies count from form A. A letter stands for all of a form's copies by symmetry, and a hop may be taken either way. Up to five of the lowest forms are listed, with those on the path. Other atoms than those named may lie well off their sites.", "forms": {"A": {"r2SCAN_energy_eV": 0.0, "is": "W between the sites. Nearest to the guest are 4 Al at 2.55 to 2.56 Å and 6 As at 2.83 to 2.84 Å."}, "B": {"r2SCAN_energy_eV": 1.55, "is": "W between the sites. Nearest to the guest are 1 As at 2.24 Å and 3 Al at 2.53 Å."}, "C": {"r2SCAN_energy_eV": 1.64, "is": "W between the sites. Nearest to the guest are 3 As at 2.49 Å and 4 Al at 2.60 to 2.63 Å."}, "D": {"r2SCAN_energy_eV": 1.69, "is": "W between the sites. Nearest to the guest are 3 As at 2.51 to 2.54 Å, 3 Al at 2.54 Å and 1 As at 2.90 Å."}, "E": {"r2SCAN_energy_eV": 2.08, "is": "W on a site of Al, with a displaced Al atom 2.4 Å from it. Nearest to the guest are 1 Al at 2.43 Å and 4 As at 2.49 to 2.52 Å."}}, "hops": [{"hop": 1, "between": ["C", "A"], "largest_moves": "W by 1.6 Å and Al by 1.6 Å", "r2SCAN_energies_along_it_eV": [1.61, 2.02, 2.93, 2.84, 2.83, 0.77, 0.0], "is_the_highest": true, "its_moments_or_occupations_change_on_the_way": true}, {"hop": 2, "between": ["B", "C"], "largest_moves": "Al by 1.4 Å and W by 0.9 Å", "r2SCAN_energies_along_it_eV": [1.55, 1.65, 1.73, 1.79, 2.08, 1.82, 1.61]}], "a_sequence_of_hops_that_repeats": [1, 2, 2, 1], "at_the_highest_saddle": "Nearest to the guest are 1 As at 2.34 Å, 4 Al at 2.53 to 2.73 Å and 2 As at 2.66 to 2.67 Å."}, "other_spins_with_energies_over_this_lowest_form": [{"unpaired_electrons": 2, "lowest_form_eV": {"r2SCAN": 0.93}, "top_of_its_path_eV": {"r2SCAN": 2.65}}], "r2SCAN_as_relaxed_by_sites_in_the_supercell_eV": {"64": 2.93, "216": 2.93, "64, for the larger cell's form and saddle": 2.93}, "structures": {"about": "The cells are the host's r²SCAN ones. The atoms are those within 4.5 Å of the guest, in Å from it, as r²SCAN relaxed them. The saddle needn't lie beside the lowest form.", "space_group": "F-43m (216)", "conventional_cell_ang": [[5.678, 0.0, 0.0], [0.0, 5.678, 0.0], [0.0, 0.0, 5.678]], "supercell_ang": [[0.0, 0.0, 17.034], [17.034, 0.0, 0.0], [0.0, 17.034, 0.0]], "lowest_form": ["W 0.00 0.00 0.00", "Al 1.47 1.48 -1.47", "Al 1.48 -1.48 1.48", "Al -1.48 -1.48 -1.48", "Al -1.48 1.48 1.48", "As 2.83 0.00 0.00", "As 0.00 -2.83 0.00", "As 0.00 0.00 2.84", "As 0.00 0.00 -2.84", "As -2.84 0.00 0.00", "As 0.00 2.84 0.00"], "highest_saddle": ["W 0.00 0.00 0.00", "As -0.46 -2.17 0.76", "Al -2.14 -0.36 -1.30", "Al 0.95 -0.32 2.38", "As 2.38 0.96 0.71", "Al -1.12 1.83 1.58", "As -0.43 1.08 -2.41", "Al 0.83 2.50 -0.73", "As -3.16 0.87 0.58", "Al 0.98 -3.40 -0.79", "As 2.33 -1.85 -2.17", "Al 0.98 -0.45 -3.70", "Al 3.80 -0.46 -0.76", "As -0.44 1.05 3.79", "As -0.44 4.00 0.68"]}, "notes_on_the_results": {"doubts": ["At the highest saddle the closed shell isn't the lowest electronic state. With opposite spins free to part, and no net moment, a single point is lower in r²SCAN by 0.23 eV; in HSE06, on r²SCAN's structure in the smaller cell, by 0.16 eV; in HSE06, at its own highest saddle in the smaller cell, by 0.17 eV. In r²SCAN a state with two unpaired electrons is 0.31 eV lower than the closed shell. The barrier as calculated is the closed shell's, and so may be too high, though another hop, which wasn't tested, could limit its fall.", "If the spin changes on the way, to 2 unpaired electrons, the barrier in r²SCAN could be as low as 2.65 eV. The crossing between the spins wasn't calculated."]}, "warnings_in_any_run_including_those_set_aside": {"cutoff_below_recommended": "The cutoff of 420 eV is below the recommended 500 eV.", "changed_orbitals": "An atom's p, d or f electrons moved to other orbitals or atoms between two SCF runs.", "neb_electronic_states": "The barrier may be based on energies from two different electronic states.", "neb_end_point": "The first end point has a residual force of 0.0514 eV/Å, so the barrier from this end point is underestimated.", "changed_spin": "The magnetic moment of an atom or the cell changed by 0.8 Bohr magnetons between two SCF runs.", "lost_moment": "An atom or the cell lost its initial magnetic moment.", "gap_may_close": "At the first end point: The band gap may be spurious or overestimated because this calculation uses exact exchange with too few k-points."}, "run_times": ["a first look at one charge, with several r²SCAN relaxations side by side, in our DFT code (65 atoms): 2,369 s on 16 vCPUs (AMD EPYC).", "a stretch of the search, which is many r²SCAN relaxations and elastic bands, in our DFT code, 20 runs (65 to 217 atoms): 2,001 to 8,025 s each on 16 vCPUs (AMD EPYC).", "r²SCAN single point, in our DFT code, 7 runs (65 atoms): 21 to 182 s each on 16 vCPUs (AMD EPYC).", "r²SCAN single point, at the higher cutoff and on the finer mesh, in our DFT code, 5 runs (217 atoms): 300 to 694 s each on 16 vCPUs (AMD EPYC, Intel Xeon).", "relaxations in r²SCAN and then in HSE06, in our DFT code, 2 runs (65 atoms): 197 to 723 s each on 16 vCPUs (AMD EPYC).", "elastic bands in r²SCAN and then in HSE06, with their ends' relaxations, in our DFT code (65 atoms): 2,023 s on 16 vCPUs (AMD EPYC).", "HSE06 single point, in our DFT code, 2 runs (65 atoms): 269 to 482 s each on 16 vCPUs (AMD EPYC).", "r²SCAN single points that test a closed shell against spin-polarised states, in our DFT code (217 atoms): 1,442 s on 16 vCPUs (AMD EPYC).", "r²SCAN and HSE06 single points that test a closed shell against spin-polarised states, in our DFT code, 2 runs (65 atoms): 1,201 to 1,556 s each on 16 vCPUs (AMD EPYC).", "a stretch of the search, which is many r²SCAN relaxations and elastic bands, in our DFT code, 3 runs (217 atoms): 2,721 to 8,017 s each on 32 vCPUs (AMD EPYC).", "r²SCAN single point, at the higher cutoff and on the finer mesh, in our DFT code, 3 runs (217 atoms): 384 to 499 s each on 32 vCPUs (AMD EPYC).", "elastic bands in r²SCAN and then in HSE06, with their ends' relaxations, in our DFT code, 4 runs (65 atoms): 1,913 to 4,752 s each on 32 vCPUs (AMD EPYC, Intel Xeon)."]}